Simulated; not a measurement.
{"formula": "Sr(BF4)3", "space_group": "P6_3/m", "property": "surface energy and work function", "of": {"face": "(1 0 -1 1)", "termination": "2 F, with Sr at 0.28 Å beneath it as cut"}, "method": {"name": "r²SCAN on a slab", "program": "dft"}, "notes": ["The cut parts a slightly buckled plane of atoms, and a face that ends in the whole plane can have very different values.", "The cut breaks 8.8 Sr–F (2.50 to 2.55 Å) and 2.2 B–F (1.38 Å) bonds per nm², for the two new faces together.", "The slab is bare and stoichiometric. A learned potential (PET-OMat) chose its cut and starting positions, from which r²SCAN relaxed it, with its middle held.", "The remaining notes are on the crystal's structure and ground state.", "r²SCAN can give a metal moments that are too large, or that the real one lacks, and can choose the wrong order."], "caution": "Some of these results are doubtful; see the notes after them.", "values": {"surface_energy_J_per_m2": null, "work_function_eV": null}, "structure": {"cell": {"a": 9.129, "c": 6.111}, "sites": [["Sr", "2c", "1/3", "2/3", 0.25], ["B", "6h", 0.3926, 0.099, 0.25], ["F", "6h", 0.021, 0.4657, 0.25], ["F", "6h", 0.2182, 0.023, 0.25], ["F", "12i", 0.2016, 0.7457, 0.5629]], "relaxed_in": "r²SCAN", "starting_structure": "a calculated one from the Alexandria database", "slab": {"atoms": 96, "thickness_A": 14.5, "surface_cell": {"a": 9.13, "b": 10.99, "gamma": 65.4}}}, "ground_state": {"method": "r²SCAN", "program": "dft", "energy_above_hull_meV_per_atom": 53, "magnetic_order": "ferromagnetic", "kind_of_order_is_decided_in_this_method": false}, "notes_on_the_results": {"notes": ["More than 3.5 Å below the face, neighbouring atoms move 0.8 Å against each other as the slab relaxes, so it may no longer be a piece of this crystal. So its figures are unreliable, and none is given as a value.", "The remaining notes are on the crystal's structure and ground state.", "The magnetic order is undecided, since a rougher run with opposed spins, which are slight within the atomic spheres, ended near or below parallel spins and wasn't followed up.", "The ground state's Fermi level lies less than 0.1 eV below a gap of about 9.5 eV, with 2 holes between them for every 32 atoms. The crystal's carriers and moments are those of holes in its anions' p bands. A functional without exact exchange spreads such holes too far, and so can a hybrid on the same symmetric structure. A real crystal would probably trap them, on single anions or in bonds between two, and not be a magnetic metal."], "on_the_method": {"known_error": "None applies, since it gives no value."}}, "run_times": {"this_property": ["The learned potential PET-OMat, first guess at the structure, which DFT may not use (32 atoms): 46 s on 4 vCPUs (AMD EPYC).", "The learned potential PET-OMat, screening and relaxations of candidate slabs, 5 runs: from 9 s (at most 96 atoms) to 14 min (at most 200 atoms, 9 faces) on 16 vCPUs (AMD EPYC), summing to 31 min.", "r²SCAN relaxation in a fixed cell, 4 runs (spin-polarised, cell with vacuum): from 2.5 min (64 atoms, 24 k-points, 10 steps) to 43 min (128 atoms, 12 k-points, 36 steps) on 16 vCPUs (AMD EPYC), summing to 67 min.", "r²SCAN single point, 7 runs (spin-polarised): from 74 s (32 atoms, 486 k-points) to 12 min (128 atoms, 24 k-points, cell with vacuum) on 16 vCPUs, summing to 33 min.", "Together these used 35 vCPU-hours.", "These runs were for 4 cuts of its faces together."]}}